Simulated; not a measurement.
{"formula": "MgZnSe2", "space_group": "Pmn2_1", "property": "point defect", "of": {"defect": "Li on Mg's site"}, "method": {"name": "r²SCAN+rVV10 supercell at one k-point, searched from several starting structures in PBEsol, corrected for its size, and set against HSE06's band edges", "program": "VASP 6.6.1, with our DFT code for the band edges and the permittivity, and pydefect 0.10.1 for the correction", "known_error": "Twenty-four acceptors' levels were 0.26 eV from measured ones on average, and mostly too deep, and localised holes were up to 0.8 eV too deep; formation energies were 0.5 eV off for Schottky and Frenkel pairs, nearly all in halides, and a like calculation of neutral oxygen vacancies was 0.8 eV off."}, "notes": ["Charges from +3 to −1 were calculated, in a supercell of 48 atoms whose images lie 9.8 Å apart. There, at one mean-value k-point, away from Γ, VASP relaxed 14 defect structures with PBEsol, and then, with r²SCAN+rVV10, the best at each charge that the defect held. A relaxation stops, often at its first step in the second functional, once it is predicted to gain under 4 meV more in the first or 8 meV in the second, and that gain is counted. One that runs out of steps may have up to 50 meV left. The size correction (after Kumagai and Oba) uses a static permittivity of 7.6 to 8.2 by axis.", "The remaining notes are on the crystal's structure and ground state.", "The gap in r²SCAN+rVV10 is typically 20 to 30% too narrow, by our tests."], "caution": "Some of these results are doubtful; see the notes after them.", "values": {"host_band_gap_eV": 3.01, "stable_charges": [0, -1], "further_charges_may_be_stable": true, "transition_levels": [{"charges": "0/-1", "above_valence_band_eV": 0.57, "below_conduction_band_eV": 2.44, "kind": "hole localised at the defect"}], "formation_energy_with_fermi_level_at_valence_band_top_eV": {"0": 1.01, "-1": 1.58}, "formation_energy_with_fermi_level_in_mid_gap_eV": 0.07, "growth_for_these_energies": {"favours_the_defect": "most", "chemical_potentials_from_elements_at_0_K_eV": {"Li": -2.1, "Mg": -2.88}, "in_equilibrium_with": ["the phases into which the crystal would decompose, in its place", "solid MgSe from the Materials Project", "solid Li₂Se from the Materials Project", "solid MgSe₂ from the Materials Project"]}, "unpaired_electrons": {"0": 1, "-1": 0}, "capture_of_a_carrier": {"charge_before": 0, "captures": "electron", "zero_phonon_line_eV": 2.44, "relaxation_energy_eV": 0.49, "mean_phonon_energy_meV": 30, "huang_rhys_factor": 16.6, "classical_barrier_to_nonradiative_capture_eV": 1.94, "emission_peak_if_radiative_eV": 1.95, "emission_width_at_300_K_eV": 0.39}}, "structure": {"cell": {"a": 4.079, "b": 7.131, "c": 6.657}, "sites": [["Mg", "2a", 0, 0.0864, 0], ["Zn", "2a", 0, 0.4209, 0.499], ["Se", "2a", 0, 0.0958, 0.6168], ["Se", "2a", 0, 0.4262, 0.129]], "relaxed_in": "r²SCAN+rVV10", "starting_structure": "a calculated one from the Alexandria database"}, "ground_state": {"method": "r²SCAN+rVV10", "program": "our DFT code", "energy_above_hull_meV_per_atom": 27, "magnetic_order": "none"}, "notes_on_the_results": {"notes": ["Aligned by the mean electrostatic potential, HSE06's valence-band top lies 0.34 eV below r²SCAN+rVV10's, and its conduction-band bottom 0.18 eV above r²SCAN+rVV10's, whose gap is 2.50 eV with the supercell's settings. Unless it is said below, a deep level stays put while those edges move, so its depth changes by that edge's shift.", "At the level (0/−1) the hole is localised on a single Se (one with 1 Li, 2 Mg and 1 Zn neighbours). Its energy is taken from the orbital that it empties, in the distorted cell with that orbital filled, since r²SCAN would spread it out, and moves with the valence-band top from r²SCAN to HSE06. It isn't known whether the defect can turn positive, since no starting structure put a second hole into the first one's distortion.", "At a charge of −1, it has 4 Se at 2.48 to 2.51 Å, where Mg had 4 Se at 2.54 to 2.57 Å. At a charge of 0 the defect has the localised hole. 60% of its orbital is on one Se, with 20% in all on three more Se nearby. The first Se's bond to Zn, of 2.41 Å, lengthens by 0.07 Å, its bond to Li, of 2.48 Å, lengthens by 0.45 Å, and its 2 bonds to Mg, of 2.51 Å, lengthen by 0.09 Å. The Se moves 0.29 Å relative to those neighbours.", "These energies put the crystal 27 meV per atom above its competing phases of other formulas, which is within the functional's error, so it is taken as level with them, which narrows the chemical potentials' range or fixes them.", "At a charge of 0 the defect can capture an electron from the conduction-band bottom, which frees 2.44 eV. The atoms then move, by 3.3 amu^½ Å in mass-weighted distance, and give 0.49 eV to phonons, so the emission peaks at 1.95 eV. Of that relaxation, 0.09 eV is the correction for the cell's size, mostly for the ions' polarisation beyond it. The motion and its forces are only those within the cell. By the forces that set off that motion, the phonons' mean energy is 30 meV, and so the Huang–Rhys factor is 17. That makes the band 0.28 eV wide at half its height in the cold, and 0.39 eV at 300 K. The two states' parabolas cross 1.9 eV up, which is the classical barrier to capture without light. Any error in HSE06's gap passes into these energies. Stiff modes rule the phonons' mean energy, so the Huang–Rhys factor is a lower bound. In our tests in GaN, this method's emission peaks were 0.15 to 0.9 eV too low.", "These further numbers aren't settled. A state at a charge of +1 isn't counted, since this method can't put a further, loosely held hole on the same footing as the trapped first one. If it is counted, then by r²SCAN+rVV10's own states, at +1, 0 and −1, without the trapped one, (+1/0) lies 0.02 eV above the valence-band top. A carrier in a wide orbital is counted from its band edge there, and moves with it from r²SCAN to HSE06. The energy of so spread a hole depends on the cell. At its one k-point, the perfect crystal's highest filled level lies 0.17 eV below the valence-band top.", "With the Fermi level less than 1.43 eV below the conduction-band bottom its energy is below zero, so it would form until it had pushed the Fermi level back.", "Only the nearest neighbours are listed, so longer bonds may be left out. HSE06 often makes so wide a gap too narrow, by a few tenths of an eV or, in the widest, by over 2 eV, so levels may lie further from one edge or both than is given, and one just inside the true gap may be missed. The edges' error also passes into the formation energies of charged states, and of those with a shallow or localised carrier.", "Another form of this crystal is 3 meV per atom lower, so this one may be unstable to a distortion that this supercell can't hold."]}, "run_times": {"this_property": ["Our DFT code, r²SCAN single point, 2 runs (8 atoms): 9 s (54 k-points) and 15 s (192 k-points) on 4 vCPUs (AMD EPYC).", "Our DFT code, r²SCAN single point with band energies, 3 runs (8 atoms): from 8 s (54 k-points, bands at 4 k-points) to 15 s (108 k-points, bands at 4 k-points) on 4 vCPUs (AMD EPYC), summing to 37 s.", "Our DFT code, HSE06 single point (8 atoms, 54 k-points): 28 s on 16 vCPUs (AMD EPYC).", "Our DFT code, r²SCAN DFPT Γ-point phonons, permittivity and Born charges with their ground state (8 atoms, 90 k-points, further k-points of its own for the field's response): 63 s on 16 vCPUs (AMD EPYC).", "pydefect, finite-size charge corrections, 20 runs: 1 to 3 s each on 4 vCPUs (AMD EPYC), summing to 44 s.", "Its runs, timed or not, include those on the perfect crystal, and any on an element, but not those behind its hull of competing phases."]}}